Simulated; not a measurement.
{"material": "amorphous Si₈₅Mg₁₅ oxynitride with 79% N", "family": "silicate glasses and oxynitrides", "design": {"base": "Si", "second": "Mg", "second_percent": 15, "third": null, "third_percent": 0, "fourth": null, "fourth_percent": 0, "nitrogen": 79}, "nominal_atomic_percent": {"Mg": 6.45, "N": 45.04, "O": 11.97, "Si": 36.54}, "method": "One cell of this glass, which learned potentials quenched from the melt and DFT then relaxed. One cell's values scatter about the glass's. Springs kept the hot anions from pairing. So fast a quench leaves more disorder than a real glass has, and the composition may really crystallise or unmix. VASP then calculated the cells in r²SCAN+rVV10 at one k-point, without spin. A cell counts as relaxed if no force is over 0.15 eV/Å. A learned potential proposes how the ions follow a strain or a field, and directions in which it slides are pinned. That can leave one cell's modulus a fifth too high. The moduli are Voigt's averages, an upper bound. Neighbours are counted within 1.32 times the cation's usual distance to its three nearest anions, and their means are over the cations. The mean bond length averages each kind of bond's median. The formation energy is from the elements' crystals and molecules, whose runs had their own cutoff and k-meshes, with no correction. The electrons' responses are plain r²SCAN's. The spectrum is of independent electrons on a finer mesh, with the empty bands raised by HSE06's shift. Tauc's line is fitted where α is 30,000 to 200,000 per cm, and no gap is given where it ends well below the cells' lowest transitions. The index is at 633 nm, from ε∞ in a finite field, with that spectrum's dispersion.", "check_against_measurements": {"summary": "Against measurements on dense films and bulk glasses of oxides and oxynitrides, this method's mean error, and its root-mean-square error in a change, were: density 1% low and 5% (45 cases); Young's modulus 18% low and 21% (29 cases); index 1% high and 3% (34 cases); dielectric constant κ 3% low and 37% (76 cases); Tauc gap 13% low and 23% (31 cases, and 1 with no value). Over amorphous materials of all sorts, they were 1% high and 2% for 50 bond lengths, and 1% high and 13% for 53 coordination numbers. No formation energy or thermal conductivity was compared.", "properties": {"density": {"bar": "met", "least_change_taken_as_resolved": "12%"}, "Young's modulus": {"bar": "missed, with an error in a change of 21% (23% among films), against a bar of 11% and 64% for predicting no change", "least_change_taken_as_resolved": "26%"}, "refractive index": {"bar": "missed, with an error in a change of 4.1% among films, against a bar of 3.5% and 19% for predicting no change", "least_change_taken_as_resolved": "7%"}, "dielectric constant κ": {"bar": "missed, with an error in a change of 37% (45% among films), against a bar of 15% and 90% for predicting no change", "least_change_taken_as_resolved": "45%"}, "Tauc gap": {"bar": "missed, with an error in a change of 23%, against a bar of 9% and 39% for predicting no change", "least_change_taken_as_resolved": "26%"}, "mean bond length": {"bar": "missed, with an error in a change of 2.7% among films, against a bar of 2% and 22% for predicting no change", "least_change_taken_as_resolved": "4%"}, "mean coordination number": {"bar": "missed, with an error in a change of 13% (15% among films), against a bar of 10% and 69% for predicting no change", "least_change_taken_as_resolved": "17%"}}}, "atoms_in_the_cell": {"Mg": 7, "N": 46, "O": 12, "Si": 37}, "density_g_per_cm3": 2.87, "youngs_modulus_gpa": 190.165, "mean_coordination": 4.068, "mean_bond_length_angstrom": 1.794, "formation_energy_ev_per_atom": -1.445, "bulk_modulus_gpa": 126.184, "shear_modulus_gpa": 76.137, "failures": [], "structure_from_the_learned_potential": {"cubic_cell_side_angstrom": 10.59, "positions_angstrom": {"Mg": [[3.477, 4.356, 7.643], [8.896, 8.705, 8.546], [3.954, 10.499, 0.488], [3.435, 7.639, 5.884], [9.422, 7.62, 0.679], [6.812, 4.983, 0.727], [1.413, 5.299, 0.194]], "N": [[3.844, 4.583, 9.64], [5.376, 8.371, 6.173], [5.618, 6.812, 10.108], [10.413, 4.738, 8.59], [4.112, 7.545, 3.97], [7.762, 2.563, 7.236], [2.074, 2.783, 4.663], [7.962, 8.079, 2.075], [0.136, 3.668, 2.701], [0.767, 5.088, 5.791], [2.898, 3.435, 2.021], [7.885, 5.242, 2.551], [9.982, 6.315, 3.468], [10.216, 1.856, 8.708], [6.986, 3.895, 4.925], [5.871, 9.632, 0.677], [9.695, 10.005, 10.064], [3.318, 6.396, 1.361], [8.59, 8.093, 6.509], [4.621, 2.343, 6.0], [3.214, 9.16, 1.79], [1.355, 3.327, 10.295], [5.935, 0.311, 7.258], [9.927, 2.807, 6.002], [9.936, 5.448, 0.686], [2.65, 7.116, 9.82], [7.039, 6.758, 4.54], [6.832, 8.593, 8.677], [8.812, 5.378, 6.393], [5.433, 2.563, 8.765], [8.698, 0.221, 6.916], [2.07, 10.254, 9.868], [7.763, 4.169, 9.671], [5.036, 5.049, 3.169], [2.147, 5.478, 3.568], [8.515, 6.767, 9.457], [7.135, 1.258, 4.837], [5.539, 3.465, 0.955], [2.382, 8.782, 7.4], [4.483, 9.311, 8.885], [5.764, 9.287, 3.411], [3.364, 0.029, 4.283], [1.438, 7.71, 5.015], [4.814, 2.343, 3.532], [0.476, 7.206, 7.638], [0.772, 8.232, 0.799]], "O": [[7.599, 0.227, 2.256], [6.619, 6.223, 7.4], [9.478, 1.941, 0.793], [3.596, 1.86, 0.069], [1.241, 1.401, 1.667], [3.092, 6.214, 7.294], [9.591, 1.401, 3.372], [1.672, 3.199, 7.428], [0.161, 9.76, 6.209], [8.755, 9.774, 4.376], [7.741, 1.365, 9.567], [3.321, 0.857, 7.807]], "Si": [[10.4, 5.669, 7.125], [0.898, 6.261, 4.466], [0.991, 3.397, 5.872], [10.379, 2.057, 2.128], [1.002, 8.417, 6.418], [2.209, 2.441, 0.791], [4.011, 6.117, 10.317], [5.923, 2.5, 4.791], [2.458, 7.924, 0.934], [8.376, 3.773, 6.029], [3.936, 9.372, 3.306], [5.666, 8.666, 9.982], [9.284, 1.075, 10.013], [7.177, 2.782, 8.935], [5.659, 9.236, 7.557], [5.686, 8.06, 4.571], [4.61, 3.517, 2.34], [6.802, 9.375, 2.047], [4.771, 1.518, 7.509], [8.351, 6.927, 3.192], [9.436, 1.729, 7.239], [9.173, 9.504, 5.901], [2.175, 7.216, 8.2], [6.915, 6.857, 8.883], [3.53, 1.64, 4.584], [1.809, 3.829, 3.268], [7.246, 0.95, 6.496], [2.949, 9.984, 8.485], [9.139, 5.183, 9.744], [9.688, 5.014, 2.304], [6.644, 5.136, 3.79], [0.688, 9.616, 10.475], [7.726, 6.705, 6.253], [3.678, 6.172, 3.045], [8.233, 0.56, 3.675], [4.622, 3.174, 10.174], [0.659, 3.229, 8.825]]}}, "structure_relaxed_by_dft": {"cubic_cell_side_angstrom": 10.578, "positions_angstrom": {"Mg": [[3.459, 4.357, 7.631], [8.89, 8.684, 8.536], [3.968, 10.483, 0.465], [3.426, 7.649, 5.877], [9.418, 7.612, 0.667], [6.808, 4.998, 0.723], [1.44, 5.267, 0.215]], "N": [[3.803, 4.574, 9.638], [5.364, 8.361, 6.171], [5.619, 6.792, 10.1], [10.422, 4.734, 8.587], [4.104, 7.532, 3.967], [7.751, 2.565, 7.222], [2.075, 2.778, 4.66], [7.958, 8.069, 2.061], [0.137, 3.659, 2.697], [0.776, 5.087, 5.789], [2.891, 3.428, 2.015], [7.878, 5.233, 2.549], [9.972, 6.308, 3.472], [10.198, 1.847, 8.695], [6.982, 3.89, 4.914], [5.867, 9.617, 0.674], [9.675, 9.992, 10.042], [3.314, 6.395, 1.36], [8.585, 8.08, 6.499], [4.611, 2.343, 5.991], [3.222, 9.153, 1.772], [1.346, 3.299, 10.293], [5.919, 0.313, 7.256], [9.919, 2.81, 6.002], [9.944, 5.448, 0.689], [2.65, 7.114, 9.809], [7.03, 6.752, 4.534], [6.822, 8.574, 8.667], [8.806, 5.368, 6.384], [5.424, 2.577, 8.751], [8.675, 0.213, 6.915], [2.051, 10.258, 9.863], [7.754, 4.188, 9.647], [5.028, 5.046, 3.164], [2.142, 5.473, 3.561], [8.522, 6.765, 9.447], [7.125, 1.258, 4.826], [5.535, 3.483, 0.948], [2.379, 8.785, 7.391], [4.471, 9.306, 8.884], [5.758, 9.271, 3.403], [3.363, 0.017, 4.291], [1.442, 7.711, 5.01], [4.802, 2.331, 3.523], [0.473, 7.207, 7.628], [0.77, 8.231, 0.814]], "O": [[7.595, 0.228, 2.244], [6.609, 6.21, 7.387], [9.469, 1.934, 0.795], [3.607, 1.852, 0.081], [1.244, 1.381, 1.682], [3.105, 6.217, 7.289], [9.584, 1.392, 3.374], [1.677, 3.195, 7.425], [0.156, 9.764, 6.207], [8.732, 9.759, 4.373], [7.722, 1.375, 9.564], [3.314, 0.864, 7.806]], "Si": [[10.394, 5.663, 7.121], [0.9, 6.263, 4.46], [0.996, 3.394, 5.87], [10.371, 2.048, 2.131], [0.998, 8.42, 6.411], [2.207, 2.418, 0.797], [4.007, 6.107, 10.308], [5.909, 2.499, 4.783], [2.456, 7.918, 0.924], [8.374, 3.766, 6.013], [3.928, 9.358, 3.293], [5.659, 8.65, 9.971], [9.266, 1.073, 10.001], [7.166, 2.792, 8.927], [5.648, 9.228, 7.555], [5.678, 8.054, 4.569], [4.604, 3.508, 2.333], [6.797, 9.364, 2.042], [4.76, 1.526, 7.503], [8.344, 6.922, 3.184], [9.417, 1.724, 7.226], [9.159, 9.498, 5.897], [2.175, 7.218, 8.189], [6.919, 6.835, 8.875], [3.521, 1.633, 4.581], [1.807, 3.821, 3.268], [7.228, 0.948, 6.486], [2.936, 9.982, 8.484], [9.149, 5.182, 9.736], [9.686, 5.011, 2.302], [6.634, 5.128, 3.781], [0.677, 9.606, 10.471], [7.723, 6.691, 6.243], [3.668, 6.162, 3.044], [8.221, 0.56, 3.669], [4.615, 3.176, 10.163], [0.659, 3.215, 8.818]]}}, "run_times": ["melt and quench on the learned potential PET-MAD-S 1.6 (with VASP's single points, to correct its pressure), 6 runs (98 to 102 atoms): 6,856 to 10,928 s each on 4 vCPUs (AMD EPYC).", "r²SCAN+rVV10 relaxation in VASP, 6 runs (98 to 102 atoms): 195 to 355 s each on 16 vCPUs (AMD EPYC, Intel Xeon).", "r²SCAN response to a field in VASP, 4 runs (98 to 102 atoms): 616 to 1,294 s each on 16 vCPUs (AMD EPYC).", "r²SCAN+rVV10 force constants in VASP, 4 runs (98 to 102 atoms): 480 to 744 s each on 16 vCPUs (AMD EPYC).", "r²SCAN+rVV10 elastic constants in VASP, 6 runs (98 to 102 atoms): 547 to 704 s each on 16 vCPUs (AMD EPYC, Intel Xeon).", "HSE06 levels in VASP, 4 runs (98 to 102 atoms): 75 to 144 s each on 16 vCPUs (AMD EPYC, Intel Xeon).", "r²SCAN optical spectrum in VASP, 4 runs (98 to 102 atoms): 301 to 722 s each on 16 vCPUs (AMD EPYC, Intel Xeon)."]}